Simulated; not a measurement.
{"formula": "SrP2O6", "space_group": "P2_1", "property": "relaxed structure and formation energy", "method": {"name": "r²SCAN", "program": "dft", "known_error": "On oxides and halides in our tests, it missed measured formation enthalpies by 0.07 eV per atom and volumes by 1% on average. Its competing phases and elements may have used any of our builds. Put on one zero, their energies agreed within 0.13 meV per atom in nine of ten, but about one magnetic run in fifty ended in another state."}, "notes": ["A learned potential took the relaxation's first steps, and DFT finished it. No distortion of lower symmetry was looked for, except any that an order of spins or orbitals brings, so the crystal may be unstable against one.", "The hull is built from a list of measured and predicted phases of these elements, in the same method. Most of those were relaxed by a learned potential and then loosely by DFT, which in a few left the potential's cell as it was.", "A label such as Sr1 counts that element's sites, in the structure's order.", "The formation energy is relative to fcc Sr (ferromagnetic in r²SCAN, unlike the real metal; the moments lower that metal by about 8 meV per Sr atom), black P (measured enthalpies usually start from red P or else from white P, which lies higher) and O₂ molecules.", "A real form can lie above another if it is made at high pressure or temperature. DFT can also misrank two forms, as r²SCAN puts rutile above anatase, and hcp Co above bcc.", "The gap in r²SCAN is typically 20 to 30% too narrow, by our tests."], "caution": "Some of these results are doubtful; see the notes after them.", "values": {"formation_energy_eV_per_atom": -2.723, "energy_above_hull_meV_per_atom": 13, "cohesive_energy_eV_per_atom": 5.57, "band_gap_eV": 6.52, "gap_is_direct": false, "least_direct_gap_eV": 6.55, "density_g_per_cm3": 3.2, "volume_Å3_per_atom": 14.18, "magnetic_order": "none", "dimensions_of_bonding": 3, "is_polar": true, "nearest_neighbours_Å": {"P–O": 1.49, "Sr–O": 2.5}, "neighbours": {"Sr1, Sr2, Sr3 and Sr4": "8 O at 2.50 to 3.03 Å", "P1, P2, P3, P4, P5, P6, P7 and P8": "4 O at 1.49 to 1.60 Å", "O1, O2, O8, O9, O10, O16, O17, O20 and O22": "1 P at 1.49 Å and 2 Sr at 2.50 to 2.86 Å", "O3, O4, O7, O12, O13, O18, O21 and O24": "2 P at 1.59 to 1.60 Å (134 to 143° apart)", "O5, O6, O11, O14, O15, O19 and O23": "1 P at 1.49 Å and 2 Sr (1 at 2.50 to 2.55 and 1 at 2.86 to 3.03 Å)"}, "shortest_distances_of_other_pairs_Å": {"Sr–P": 3.22}, "lowest_mixture_of_other_formulas": [{"formula": "Sr2P6O17", "space_group": "P2_1", "share_of_atoms": 0.556, "formation_energy_eV_per_atom": -2.573, "structure_is_from": "the Materials Project"}, {"formula": "Sr3P4O13", "space_group": "P-1", "share_of_atoms": 0.444, "formation_energy_eV_per_atom": -2.894, "structure_is_from": "the Materials Project"}], "energy_above_that_mixture_meV_per_atom": -7}, "measured": ["Measured on Sr(PO3)2 (amorphous): density 3.2 g/cm³ (metaphosphate glass).", "Measured on Sr(PO3)2 (phase not stated): formation enthalpy -2.831 eV/atom (derived from vapour pressure data, Knudsen effusion).", "Measured on Sr(PO3)2 (phase not stated): formation enthalpy -587.5 kcal/mol (derived from vapour pressure data, Knudsen effusion).", "Measured on Sr(PO3)2 (phase not stated): formation enthalpy -587.5 kcal/mol, or -2.831 eV/atom (derived from vapour pressure data, Knudsen effusion).", "Measured on Sr(PO3)2 (amorphous): optical gap 6.8 eV (VUV transmission edge).", "Measured on Sr(PO3)2 (amorphous): optical gap 6.8 eV (metaphosphate glass, thin sample, edge at 180 nm, VUV transmission edge).", "Measured on SrP2O6 (P21/c): volume 13.76 Å³/atom (diffraction)."], "structure": {"cell": {"a": 7.392, "b": 18.676, "c": 7.394, "beta": 90.05}, "sites": [["Sr", "2a", 0.0071, 0, 0.0074], ["Sr", "2a", 0.0082, 0.374, 0.493], ["Sr", "2a", 0.494, 0.7487, 0.5083], ["Sr", "2a", 0.4945, 0.6237, 0.0084], ["P", "2a", 0.0093, 0.1721, 0.9459], ["P", "2a", 0.0093, 0.2028, 0.5472], ["P", "2a", 0.0551, 0.0477, 0.4891], ["P", "2a", 0.052, 0.3266, 0.0129], ["P", "2a", 0.4544, 0.0776, 0.4863], ["P", "2a", 0.4534, 0.2967, 0.0118], ["P", "2a", 0.4904, 0.422, 0.5482], ["P", "2a", 0.4877, 0.4519, 0.949], ["O", "2a", 0.032, 0.8726, 0.8451], ["O", "2a", 0.032, 0.5009, 0.6498], ["O", "2a", 0.0415, 0.7495, 0.9772], ["O", "2a", 0.041, 0.6243, 0.5216], ["O", "2a", 0.0503, 0.3565, 0.8265], ["O", "2a", 0.0597, 0.0192, 0.6767], ["O", "2a", 0.0808, 0.1893, 0.7476], ["O", "2a", 0.16, 0.7462, 0.4537], ["O", "2a", 0.1657, 0.139, 0.0418], ["O", "2a", 0.1596, 0.6284, 0.0572], ["O", "2a", 0.165, 0.2348, 0.4484], ["O", "2a", 0.2531, 0.0648, 0.4165], ["O", "2a", 0.2523, 0.3103, 0.08], ["O", "2a", 0.3214, 0.8941, 0.4523], ["O", "2a", 0.3283, 0.4828, 0.0437], ["O", "2a", 0.3454, 0.9967, 0.0486], ["O", "2a", 0.3513, 0.3757, 0.4603], ["O", "2a", 0.42, 0.4363, 0.7484], ["O", "2a", 0.4467, 0.6076, 0.6715], ["O", "2a", 0.4571, 0.1224, 0.6535], ["O", "2a", 0.4578, 0.8745, 0.9767], ["O", "2a", 0.46, 0.7508, 0.8475], ["O", "2a", 0.4569, 0.2678, 0.8244], ["O", "2a", 0.4778, 0.4996, 0.4579]], "relaxed_in": "r²SCAN", "before_relaxation": {"source": "a calculated one from the Materials Project", "space_group": "P2_1", "cell": {"a": 7.496, "b": 18.889, "c": 7.5, "beta": 90.25}, "sites": [["Sr", "2a", 0.0024, 0, 0.0027], ["Sr", "2a", 0.0082, 0.3749, 0.4993], ["Sr", "2a", 0.4926, 0.7488, 0.5092], ["Sr", "2a", 0.4982, 0.6235, 0.0081], ["P", "2a", 0.0051, 0.1726, 0.9457], ["P", "2a", 0.0096, 0.2032, 0.5464], ["P", "2a", 0.0523, 0.0481, 0.4869], ["P", "2a", 0.0541, 0.3268, 0.0162], ["P", "2a", 0.4516, 0.0776, 0.4863], ["P", "2a", 0.4559, 0.2967, 0.0099], ["P", "2a", 0.4914, 0.422, 0.5509], ["P", "2a", 0.492, 0.4521, 0.9497], ["O", "2a", 0.0231, 0.8717, 0.8375], ["O", "2a", 0.0326, 0.5025, 0.6546], ["O", "2a", 0.0399, 0.75, 0.9755], ["O", "2a", 0.0408, 0.6251, 0.5238], ["O", "2a", 0.0454, 0.3585, 0.8331], ["O", "2a", 0.0518, 0.0188, 0.6726], ["O", "2a", 0.074, 0.1899, 0.748], ["O", "2a", 0.158, 0.7469, 0.461], ["O", "2a", 0.1613, 0.1381, 0.0373], ["O", "2a", 0.1648, 0.6304, 0.0553], ["O", "2a", 0.1684, 0.2344, 0.4542], ["O", "2a", 0.2507, 0.0643, 0.419], ["O", "2a", 0.2549, 0.3093, 0.0751], ["O", "2a", 0.3221, 0.8935, 0.4524], ["O", "2a", 0.3344, 0.4846, 0.0418], ["O", "2a", 0.34, 0.9956, 0.0468], ["O", "2a", 0.3504, 0.3764, 0.4653], ["O", "2a", 0.4237, 0.4364, 0.7505], ["O", "2a", 0.454, 0.6085, 0.6716], ["O", "2a", 0.4576, 0.1214, 0.6538], ["O", "2a", 0.4576, 0.8748, 0.9749], ["O", "2a", 0.4597, 0.7511, 0.8486], ["O", "2a", 0.4629, 0.2684, 0.8234], ["O", "2a", 0.4785, 0.4996, 0.4617]]}}, "notes_on_the_results": {"notes": ["Through its 8 O, each Sr shares edges with 4 Sr and 2 P, and corners with 4 P. Through its 4 O, each P shares an edge with 1 Sr, and corners with 2 Sr and 2 P (P–O–P 134 to 143°).", "The crystal lies 13 meV per atom above another structure of this formula, a measured one (COD 8104077) in space group P2_1/c. That structure has a formation energy of −2.736 eV per atom and 13.9 Å³ per atom, and is listed with 72 atoms in its primitive cell. On its own mesh of k-points, that structure's gap is 6.3 eV in r²SCAN.", "The relaxed crystal is itself among the listed phases, one from the Materials Project, and the Materials Project or the COD lists a sample in its space group.", "No moments survive from a start with parallel spins.", "The band gap is indirect, from the zone-boundary point k = (0, 0, 0.5) to Γ. The least direct gap lies at Γ. Here k is in the reciprocal axes of the conventional cell."]}, "run_times": {"relaxation_and_ground_state": ["The learned potential PET-MAD, first guess at the structure, which DFT may not use (72 atoms): 33 s on 4 vCPUs (AMD EPYC).", "r²SCAN single point, 2 runs (72 atoms): 36 s (12 k-points, spin-polarised) and 62 s (36 k-points) on 16 vCPUs (AMD EPYC).", "r²SCAN relaxation (72 atoms, 12 k-points, 6 steps): 40 s on 16 vCPUs (AMD EPYC).", "r²SCAN single point with band energies, 2 runs (72 atoms, 12 k-points): 48 s (bands at 20 k-points) and 76 s (bands at 43 k-points) on 16 vCPUs (AMD EPYC).", "Together these used 72 vCPU-minutes."]}}